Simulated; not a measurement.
{"formula": "MnAm2SbO7", "space_group": "Imma", "property": "plasma frequency and Fermi velocity", "method": {"name": "r²SCAN+U (U = 1.7 eV on Mn)", "program": "The DFT code and BoltzTraP2 26.3.1", "known_error": "In our tests on 28 metals, its plasma frequencies missed the measured ones by 13% in the median and were mostly too high, most of all in the magnets Fe and FeSn, at 1.7 and 2.6 times the measured."}, "notes": ["BoltzTraP2 interpolated the bands from 865 irreducible k-points. The sums over the Fermi surface are at 300 K, without spin–orbit coupling. The plasma frequency is Drude's, unscreened. All electrons are taken to have one mean free path λ, which isn't calculated. Correlations that make electrons heavier are left out.", "In reality an actinide's 5f bands are much changed by spin–orbit coupling and by correlation, which are left out, so these figures are only a rough guide wherever those bands reach the Fermi level.", "These figures depend on the U, and this method can leave a real Mott insulator metallic.", "These are the figures of the magnetic order that is given, and can change much with that order.", "The remaining notes are on the crystal's structure and ground state.", "Nearly all the compounds of Am from which the hull is built are copies of like elements' compounds, so a missing competing phase is likelier than usual.", "A partly filled 5f shell has several states in r²SCAN, and a calculation can end in one that is up to 0.1 eV per atom above the lowest, with another gap and another ranking of the magnetic orders. In our tests against measurement, r²SCAN bound trivalent americium too weakly, by about 0.8 eV for each Am atom, and tetravalent by 0.4. So it can make americium divalent where it really isn't.", "The ground state's moments on americium are the spins alone, without the orbital moments that spin–orbit coupling brings. In trivalent americium, the usual kind, the orbital moment cancels the spin, so americium may really have no moment.", "r²SCAN puts the filled 5f levels of americium too high and the empty ones too low, which can close a gap, and then makes its magnetic order unreliable.", "r²SCAN+U can choose the wrong magnetic order, or give one to a crystal that really has none."], "caution": "The crystal's structure or ground state is in some doubt; see the notes after the results.", "values": {"plasma_frequency_eV": 0.98, "rms_fermi_velocity_1e5_m_per_s": 1.04, "resistivity_times_mean_free_path_1e-16_ohm_m2": 63.4, "lowest_plasma_frequency_eV": 0.6, "highest_plasma_frequency_eV": 1.36, "resistivity_times_mean_free_path_along_best_axis_1e-16_ohm_m2": 44.2, "resistivity_times_mean_free_path_along_worst_axis_1e-16_ohm_m2": 107, "spin_polarisation_of_current_percent": 100}, "structure": {"cell": {"a": 7.216, "b": 7.517, "c": 10.443}, "sites": [["Mn", "4c", 0.25, 0.25, 0.25], ["Am", "4a", 0, 0, 0], ["Am", "4d", 0.25, 0.25, 0.75], ["Sb", "4b", 0, 0, 0.5], ["O", "4e", 0, 0.25, 0.1653], ["O", "4e", 0, 0.25, 0.5705], ["O", "4e", 0, 0.25, 0.8771], ["O", "16j", 0.203, 0.0319, 0.3751]], "relaxed_in": "r²SCAN+U (U = 1.7 eV on Mn)", "starting_structure": "a guess, made by putting other elements into another crystal's structure, with its cell estimated from like compounds, by learned potentials and a fit to DFT's volumes"}, "ground_state": {"method": "r²SCAN+U", "program": "dft", "energy_above_hull_meV_per_atom": 16, "magnetic_order": "ferromagnetic", "kind_of_order_is_decided_in_this_method": false}, "notes_on_the_results": {"notes": ["The plasma frequency is 1.36 eV along a, 0.81 along b and 0.60 along c, with a root mean square of 0.98.", "The resistivity times λ is 44.2 × 10⁻¹⁶ Ω m² along a, 64.9 along b and 107 along c, with a harmonic mean of 63.4.", "The mean plasma frequency is 0.98 eV for the majority spin and 0.00 eV for the minority spin, which add in squares. In these sums the two spins have 0.44 and 0.00 states per eV and atom. With one relaxation time, the current's spin polarisation is 100%, in favour of the majority spin.", "The remaining notes are on the crystal's structure and ground state.", "The crystal comes out as a metal with its U, which suits insulators: a U favours moments, and an order of charges or orbitals that would open a gap can be missed."]}, "run_times": {"this_property": ["r²SCAN+U single point with band energies, 9 runs (22 atoms, 384 k-points, spin-polarised): from 2.5 min (bands at 54 k-points) to 7.2 min (bands at 288 k-points) on 16 vCPUs (Intel Xeon), summing to 41 min.", "BoltzTraP2, band interpolation and Boltzmann transport, 4 runs (22 atoms, 8 bands): from 3 s (125 irreducible k-points) to 9 s (865 irreducible k-points) on 4 vCPUs (AMD EPYC), summing to 20 s.", "Together these used 11 vCPU-hours."]}}